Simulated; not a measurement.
{"formula": "MgCd4Te5", "space_group": "R3m", "property": "point defect", "of": {"defect": "Cd on Mg's site"}, "method": {"name": "r²SCAN+rVV10 supercell at one k-point, searched from several starting structures in PBEsol, corrected for its size, and set against HSE06's band edges", "program": "VASP 6.6.1, with our DFT code for the band edges and the permittivity, and pydefect 0.10.1 for the correction", "known_error": "This sort of defect wasn't checked systematically, but donors' levels deeper than 0.1 eV were 0.4 eV from measured ones on average, and anion vacancies' 0.6 eV; formation energies were 0.5 eV off for Schottky and Frenkel pairs, nearly all in halides, and a like calculation of neutral oxygen vacancies was 0.8 eV off."}, "notes": ["Charges from +2 to −2 were calculated, in a supercell of 70 atoms whose images lie 12.2 Å apart. There, at one mean-value k-point, away from Γ, VASP relaxed 16 defect structures with PBEsol, and then, with r²SCAN+rVV10, the best at each charge that the defect held. A relaxation stops, often at its first step in the second functional, once it is predicted to gain under 4 meV more in the first or 8 meV in the second, and that gain is counted. One that runs out of steps may have up to 50 meV left. The size correction (after Kumagai and Oba) uses a static permittivity of 9.6 to 9.8 by axis.", "An electron that might trap itself beside it wasn't sought. Only the nearest neighbours are listed, so longer bonds may be left out.", "The remaining notes are on the crystal's structure and ground state.", "The gap in r²SCAN+rVV10 is typically 20 to 30% too narrow, by our tests.", "With spin–orbit coupling a gap in r²SCAN+rVV10 is usually too narrow, so it needn't be nearer the real one than the gap without."], "caution": "Some of these results are doubtful; see the notes after them.", "structure": {"cell": {"a": 4.601, "c": 56.287}, "sites": [["Mg", "3a", 0, 0, 0], ["Cd", "3a", 0, 0, 0.1998], ["Cd", "3a", 0, 0, 0.3991], ["Cd", "3a", 0, 0, 0.6001], ["Cd", "3a", 0, 0, 0.7995], ["Te", "3a", 0, 0, 0.1496], ["Te", "3a", 0, 0, 0.3488], ["Te", "3a", 0, 0, 0.5499], ["Te", "3a", 0, 0, 0.7493], ["Te", "3a", 0, 0, 0.9504]], "relaxed_in": "r²SCAN+rVV10", "starting_structure": "a calculated one from the Alexandria database"}, "values": {"host_band_gap_eV": 1.78, "stable_charges": [0], "transition_levels": [], "formation_energy_with_fermi_level_at_valence_band_top_eV": {"0": 0.0}, "formation_energy_with_fermi_level_in_mid_gap_eV": 0.0, "growth_for_these_energies": {"favours_the_defect": "most", "chemical_potentials_from_elements_at_0_K_eV": {"Cd": 0.0, "Mg": -1.02}, "in_equilibrium_with": ["solid CdTe from the Materials Project", "solid MgTe from the Materials Project"]}}, "ground_state": {"method": "r²SCAN+rVV10", "program": "our DFT code", "energy_above_hull_meV_per_atom": 1, "magnetic_order": "none"}, "notes_on_the_results": {"notes": ["Aligned by the mean electrostatic potential, HSE06's valence-band top lies 0.23 eV below r²SCAN+rVV10's, and its conduction-band bottom 0.16 eV above r²SCAN+rVV10's, whose gap is 1.39 eV with the supercell's settings. These values leave out spin–orbit coupling, which narrows the ground state's gap by 0.26 eV. Unless it is said below, a deep level stays put while those edges move, so its depth changes by that edge's shift.", "The defect is neutral at every Fermi level, with no level in the gap.", "At a charge of 0, it has 4 Te at 2.81 Å, where Mg had 4 Te at 2.79 Å.", "These energies put the crystal 1 meV per atom above its competing phases of other formulas, which is within the functional's error, so it is taken as level with them, which narrows the chemical potentials' range or fixes them.", "With the Fermi level at the valence-band top, the formation energy is 1.03 eV at a charge of +2. By these runs that charge is never stable, and in a larger cell the defect may not keep it."]}, "run_times": {"this_property": ["Our DFT code, r²SCAN single point, 2 runs (10 atoms): 10 s (25 k-points) and 19 s (128 k-points) on 4 vCPUs (AMD EPYC).", "Our DFT code, r²SCAN single point with band energies, 3 runs (10 atoms): from 15 s (25 k-points, bands at 7 k-points) to 30 s (64 k-points, bands at 4 k-points) on 4 vCPUs, summing to 71 s.", "Our DFT code, HSE06 single point (10 atoms, 49 k-points): 62 s on 16 vCPUs (AMD EPYC).", "Our DFT code, r²SCAN DFPT Γ-point phonons, permittivity and Born charges with their ground state (10 atoms, 100 k-points, further k-points of its own for the field's response): 2.1 min on 16 vCPUs (AMD EPYC).", "pydefect, finite-size charge corrections, 14 runs: 2 to 3 s each on 4 vCPUs (AMD EPYC), summing to 40 s.", "Its runs, timed or not, include those on the perfect crystal, and any on an element, but not those behind its hull of competing phases."]}}